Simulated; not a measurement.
{"formula": "Ba2MgWO6", "space_group": "Fm-3m", "property": "the optical frequencies, with the atoms that move in each", "method": {"name": "lattice dynamics at Γ, starting from the crystal as relaxed in r²SCANh", "program": "our DFT code", "run_in": "r²SCANh", "as_run": ["Our DFT code calculated the vibrations at Γ by perturbation theory in r²SCANh, for the relaxed crystal."], "in_general": "The harmonic frequencies at the zone centre of the primitive cell are calculated in the ground state's own method and magnetic order, for a metal or an insulator. They leave out the longitudinal shift, anharmonicity and the rest of the zone, so they can't show that a crystal is stable. Against 15 or more crystals' measurements, r²SCAN's and HSE06's highest frequency was typically 2 or 3% off, more if soft. Our DFT code gives the force constants, or VASP the forces on displaced atoms, from which our own scripts take them. The scripts impose the crystal's symmetry and the acoustic sum rule, and find the modes."}, "notes": ["Our DFT code calculated the vibrations at Γ by perturbation theory in r²SCANh, for the relaxed crystal."], "values": {"lowest_optical_vibration_at_Γ_in_cm⁻¹": 124, "highest_vibration_at_Γ_without_the_longitudinal_shift_in_cm⁻¹": 827}, "structure": {"cell": {"a": 8.095}, "sites": [["Ba", "8c", 0.25, 0.25, 0.25], ["Mg", "4a", 0, 0, 0], ["W", "4b", 0.5, 0.5, 0.5], ["O", "24e", 0.2623, 0, 0]], "relaxed_in": "r²SCANh", "starting_structure": "a measured one from the Crystallography Open Database"}, "notes_on_the_results": {"notes": ["Optical vibrations at Γ in cm⁻¹, each with the element that has the largest share of its kinetic energy: 124 (×3, 100% Ba), 139 (×3, 52% Ba), 149 (×3, 100% O), 275 (×3, 100% O), 285 (×3, 54% Mg), 330 (×3, 39% Mg), 448 (×3, 100% O), 562 (×2, 100% O), 598 (×3, 96% O), 827 (100% O). In a polar crystal these are the transverse frequencies.", "Each element's frequency in cm⁻¹, if one of its atoms moved in every primitive cell, all in step, with the other atoms held, as a root mean square over sites and directions: Ba 114, Mg 301, W 234 and O 438. The root mean square of all the frequencies at Γ, with the three acoustic ones as zero, is 363 cm⁻¹."]}, "run_times": {"this_calculation": ["Our DFT code, r²SCANh DFPT Γ-point phonons with their ground state (10 atoms, 4×4×4 k-mesh): 4.0 min on 16 vCPUs (AMD EPYC)."]}}